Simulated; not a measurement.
{"formula": "Na2HgI4", "space_group": "Fd-3m", "property": "spin–orbit splittings at the band edges", "method": {"name": "r²SCAN with spin–orbit coupling", "program": "dft", "known_error": "In our tests on 11 semiconductors with no atom heavier than tellurium, r²SCAN's split-off energies were typically 5% under the measured ones (in Carrier and Wei, arXiv:cond-mat/0403409), while its gaps are usually too narrow, and its spin splittings have had only one test against measurement (Sakano et al., arXiv:1205.3005)."}, "notes": ["The bands, and so the gap, were made self-consistent with spin–orbit coupling, with no atom moved.", "The crystal has an inversion, which with time reversal keeps every level twofold, so no band's spins are split.", "The remaining notes are on the crystal's structure and ground state.", "The gap of a halide in r²SCAN+rVV10 is typically 25 to 35% too narrow, by our tests.", "With spin–orbit coupling a gap in r²SCAN+rVV10 is usually too narrow, so it needn't be nearer the real one than the gap without."], "structure": {"origin_choice": 2, "cell": {"a": 12.772}, "sites": [["Na", "16c", 0, 0, 0], ["Hg", "8b", 0.375, 0.375, 0.375], ["I", "32e", 0.2472, 0.2472, 0.2472]], "relaxed_in": "r²SCAN+rVV10", "starting_structure": "a calculated one from the Alexandria database"}, "values": {"r²SCAN_gap_without_the_coupling_eV": 1.7, "r²SCAN_gap_with_the_coupling_eV": 1.4, "valence_top_at": "Γ", "conduction_bottom_at": "Γ", "valence_spin_splitting_meV": 0, "valence_spin_splitting_coefficient_α_eV_Å": 0, "conduction_spin_splitting_meV": 0, "conduction_spin_splitting_coefficient_α_eV_Å": 0}, "ground_state": {"method": "r²SCAN+rVV10", "program": "dft", "energy_above_hull_meV_per_atom": 31, "magnetic_order": "none"}, "notes_on_the_results": {"notes": ["Without the coupling, the valence edge at Γ is a threefold level. With it, the second pair of levels there lies under 1 meV lower than the first, and the third 317 meV lower. The closest fit to one threefold level has a split-off energy of 317 meV. That doesn't count as a value, since without the coupling another level lies only 271 meV beyond it, and may be among those pairs.", "Without the coupling, the conduction edge isn't a threefold level that lies clear of the other bands, so it gets no split-off energy."]}, "run_times": {"this_property": ["r²SCAN single point, 2 runs (14 atoms): 8 s (16 k-points) and 20 s (4×4×4 k-mesh) on 4 vCPUs (Intel Xeon).", "r²SCAN single point with band energies, 2 runs (14 atoms, 16 k-points): 10 s (bands at 2 k-points) and 15 s (bands at 22 k-points) on 4 vCPUs (Intel Xeon).", "r²SCAN+SOC single point with band energies (14 atoms, 16 k-points, with a search for the band edges over many further k-points): 11 s on 16 vCPUs (Intel Xeon).", "Together these used 6.5 vCPU-minutes."]}}